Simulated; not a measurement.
{"series": "Core levels after adsorption of pyridine on α-Al₂O₃(1-102)", "what_changes": "how the surface is ended", "about": "These values are gathered from the members' own records, and the series may have further members that aren't given here. A pair of members is compared in the methods that have both. The methods disagree on it if two put it in opposite orders, each by more than any stated margin, and it's otherwise too close to tell if one is within that margin. Signs are counted likewise. A percentage is null where the mean size is within the margin. Agreement between methods doesn't show that they're right.", "quantities": [{"quantity": "N 1s binding energy from the clean face's vacuum level, in eV", "methods_and_checks": ["Plane-wave PAW DFT in VASP 6.6.1, as the difference of total energies with and without a core hole, corrected on a surface for the hole's periodic images. Each functional takes the same structure, which r²SCAN+rVV10 in our DFT code relaxed, mostly from a learned potential's proposal. Each element's binding energies are tied to one measured line, so the functionals' agreement on their size shows little, and it's their changes between members that test them. The runs have a frozen core, and on our test molecules r²SCAN's 2p shifts of Al, Si, P and S were on average 6 to 7% larger than all-electron PySCF's, by up to 0.6 eV, and some metals' were off by as large a share or more. A small shift whose initial- and final-state parts nearly cancel can be off by a larger one. A member with unlike atoms of an element gives the sort that its note names. Unless the quantity names an element, that atom can be of another element from one member to the next, as the one that binds comes first. Outside metals each face has its own zero, its vacuum level, so a change of binding energy between faces includes that of their potentials, and spectra wouldn't show it as it stands. Members can differ in their site and coverage, and their own records have the known errors."], "members": [{"member": "bare α-Al₂O₃(1-102)", "note": "1s of N in pyridine, bonded to 2 C, and to Al of the surface", "r²SCAN": 405.58, "HSE06": 405.63, "PBEsol": 405.63}, {"member": "hydroxylated α-Al₂O₃(1-102), with 4.1 terminal OH and 4.1 bridging OH per nm²", "note": "1s of N in pyridine, bonded to 2 C, and to Al of the surface", "r²SCAN": 404.65, "HSE06": 404.71, "PBEsol": 404.67}], "agreement": {"margin": 0.1, "all methods": {"on_each_member's_sign": {"agree": 2, "disagree": 0}, "on_each_pair's_order": {"agree": 1, "disagree": 0}}, "HSE06 against r²SCAN": {"on_each_member's_sign": {"agree": 2, "disagree": 0}, "on_each_pair's_order": {"agree": 1, "disagree": 0}, "mean_difference": 0.055, "mean_absolute_difference_as_percent_of_the_mean_size": 0.0, "mean_absolute_difference_in_changes_between_members_as_percent_of_their_mean_size": 1.1}, "PBEsol against r²SCAN": {"on_each_member's_sign": {"agree": 2, "disagree": 0}, "on_each_pair's_order": {"agree": 1, "disagree": 0}, "mean_difference": 0.035, "mean_absolute_difference_as_percent_of_the_mean_size": 0.0, "mean_absolute_difference_in_changes_between_members_as_percent_of_their_mean_size": 3.2}}}, {"quantity": "shift from free pyridine's N bonded to 2 C, in eV", "methods_and_checks": ["Plane-wave PAW DFT in VASP 6.6.1, as the difference of total energies with and without a core hole, corrected on a surface for the hole's periodic images. Each functional takes the same structure, which r²SCAN+rVV10 in our DFT code relaxed, mostly from a learned potential's proposal. Each element's binding energies are tied to one measured line, so the functionals' agreement on their size shows little, and it's their changes between members that test them. The runs have a frozen core, and on our test molecules r²SCAN's 2p shifts of Al, Si, P and S were on average 6 to 7% larger than all-electron PySCF's, by up to 0.6 eV, and some metals' were off by as large a share or more. A small shift whose initial- and final-state parts nearly cancel can be off by a larger one. A member with unlike atoms of an element gives the sort that its note names. Unless the quantity names an element, that atom can be of another element from one member to the next, as the one that binds comes first. Outside metals each face has its own zero, its vacuum level, so a change of binding energy between faces includes that of their potentials, and spectra wouldn't show it as it stands. Members can differ in their site and coverage, and their own records have the known errors."], "members": [{"member": "bare α-Al₂O₃(1-102)", "note": "1s of N in pyridine, bonded to 2 C, and to Al of the surface; counted from free pyridine's N bonded to 2 C", "r²SCAN": 1.0, "HSE06": 1.01, "PBEsol": 0.94}, {"member": "hydroxylated α-Al₂O₃(1-102), with 4.1 terminal OH and 4.1 bridging OH per nm²", "note": "1s of N in pyridine, bonded to 2 C, and to Al of the surface; counted from free pyridine's N bonded to 2 C", "r²SCAN": 0.07, "HSE06": 0.1, "PBEsol": -0.01}], "agreement": {"margin": 0.1, "all methods": {"on_each_member's_sign": {"agree": 1, "disagree": 0, "too_close_to_tell": 1}, "on_each_pair's_order": {"agree": 1, "disagree": 0}}, "HSE06 against r²SCAN": {"on_each_member's_sign": {"agree": 1, "disagree": 0, "too_close_to_tell": 1}, "on_each_pair's_order": {"agree": 1, "disagree": 0}, "mean_difference": 0.02, "mean_absolute_difference_as_percent_of_the_mean_size": 3.7, "mean_absolute_difference_in_changes_between_members_as_percent_of_their_mean_size": 2.2}, "PBEsol against r²SCAN": {"on_each_member's_sign": {"agree": 1, "disagree": 0, "too_close_to_tell": 1}, "on_each_pair's_order": {"agree": 1, "disagree": 0}, "mean_difference": -0.07, "mean_absolute_difference_as_percent_of_the_mean_size": 13.1, "mean_absolute_difference_in_changes_between_members_as_percent_of_their_mean_size": 2.2}}}, {"quantity": "C 1s binding energy from the clean face's vacuum level, in eV", "methods_and_checks": ["Plane-wave PAW DFT in VASP 6.6.1, as the difference of total energies with and without a core hole, corrected on a surface for the hole's periodic images. Each functional takes the same structure, which r²SCAN+rVV10 in our DFT code relaxed, mostly from a learned potential's proposal. Each element's binding energies are tied to one measured line, so the functionals' agreement on their size shows little, and it's their changes between members that test them. The runs have a frozen core, and on our test molecules r²SCAN's 2p shifts of Al, Si, P and S were on average 6 to 7% larger than all-electron PySCF's, by up to 0.6 eV, and some metals' were off by as large a share or more. A small shift whose initial- and final-state parts nearly cancel can be off by a larger one. A member with unlike atoms of an element gives the sort that its note names. Unless the quantity names an element, that atom can be of another element from one member to the next, as the one that binds comes first. Outside metals each face has its own zero, its vacuum level, so a change of binding energy between faces includes that of their potentials, and spectra wouldn't show it as it stands. Members can differ in their site and coverage, and their own records have the known errors."], "members": [{"member": "bare α-Al₂O₃(1-102)", "note": "1s of C in pyridine, bonded to H, N and C; its own record has a doubt. Its energy was slow to settle, probably as electrons drifted into a level that the hole pulls down, so every functional's value may include some or all of that transfer.", "HSE06": 291.7, "PBEsol": 291.59}, {"member": "hydroxylated α-Al₂O₃(1-102), with 4.1 terminal OH and 4.1 bridging OH per nm²", "note": "1s of C in pyridine, bonded to H, N and C", "r²SCAN": 290.71, "HSE06": 290.81, "PBEsol": 290.67}]}, {"quantity": "shift from free pyridine's C bonded to H, N and C, in eV", "methods_and_checks": ["Plane-wave PAW DFT in VASP 6.6.1, as the difference of total energies with and without a core hole, corrected on a surface for the hole's periodic images. Each functional takes the same structure, which r²SCAN+rVV10 in our DFT code relaxed, mostly from a learned potential's proposal. Each element's binding energies are tied to one measured line, so the functionals' agreement on their size shows little, and it's their changes between members that test them. The runs have a frozen core, and on our test molecules r²SCAN's 2p shifts of Al, Si, P and S were on average 6 to 7% larger than all-electron PySCF's, by up to 0.6 eV, and some metals' were off by as large a share or more. A small shift whose initial- and final-state parts nearly cancel can be off by a larger one. A member with unlike atoms of an element gives the sort that its note names. Unless the quantity names an element, that atom can be of another element from one member to the next, as the one that binds comes first. Outside metals each face has its own zero, its vacuum level, so a change of binding energy between faces includes that of their potentials, and spectra wouldn't show it as it stands. Members can differ in their site and coverage, and their own records have the known errors."], "members": [{"member": "bare α-Al₂O₃(1-102)", "note": "1s of C in pyridine, bonded to H, N and C; counted from free pyridine's C bonded to H, N and C; its own record has a doubt. Its energy was slow to settle, probably as electrons drifted into a level that the hole pulls down, so every functional's value may include some or all of that transfer.", "HSE06": 0.31, "PBEsol": 0.2}, {"member": "hydroxylated α-Al₂O₃(1-102), with 4.1 terminal OH and 4.1 bridging OH per nm²", "note": "1s of C in pyridine, bonded to H, N and C; counted from free pyridine's C bonded to H, N and C", "r²SCAN": -0.63, "HSE06": -0.58, "PBEsol": -0.72}]}, {"quantity": "shift from free pyridine's C bonded to H and 2 C, in eV", "methods_and_checks": ["Plane-wave PAW DFT in VASP 6.6.1, as the difference of total energies with and without a core hole, corrected on a surface for the hole's periodic images. Each functional takes the same structure, which r²SCAN+rVV10 in our DFT code relaxed, mostly from a learned potential's proposal. Each element's binding energies are tied to one measured line, so the functionals' agreement on their size shows little, and it's their changes between members that test them. The runs have a frozen core, and on our test molecules r²SCAN's 2p shifts of Al, Si, P and S were on average 6 to 7% larger than all-electron PySCF's, by up to 0.6 eV, and some metals' were off by as large a share or more. A small shift whose initial- and final-state parts nearly cancel can be off by a larger one. A member with unlike atoms of an element gives the sort that its note names. Unless the quantity names an element, that atom can be of another element from one member to the next, as the one that binds comes first. Outside metals each face has its own zero, its vacuum level, so a change of binding energy between faces includes that of their potentials, and spectra wouldn't show it as it stands. Members can differ in their site and coverage, and their own records have the known errors."], "members": [{"member": "bare α-Al₂O₃(1-102)", "note": "1s of C in pyridine, bonded to H and 2 C; counted from free pyridine's C bonded to H and 2 C (the one at 290.70 eV in r²SCAN, 1.39 and 1.39 Å from its heavy neighbours). Of its like atoms that share a line, only the one with the hole gives the shift. They differ in the gas, so a step to another member can include a change of atom.", "r²SCAN": 0.46, "HSE06": 0.47, "PBEsol": 0.38}, {"member": "hydroxylated α-Al₂O₃(1-102), with 4.1 terminal OH and 4.1 bridging OH per nm²", "note": "1s of C in pyridine, bonded to H and 2 C; the mean of 2 at -0.60 and 1 at -0.40 in r²SCAN; counted from free pyridine's C bonded to H and 2 C (the mean of 2 such atoms, at 290.70 eV in r²SCAN) and free pyridine's C bonded to H and 2 C (the one at 291.01 eV in r²SCAN, 1.39 and 1.39 Å from its heavy neighbours)", "r²SCAN": -0.53, "HSE06": -0.49, "PBEsol": -0.63}], "agreement": {"margin": 0.1, "all methods": {"on_each_member's_sign": {"agree": 2, "disagree": 0}, "on_each_pair's_order": {"agree": 1, "disagree": 0}}, "HSE06 against r²SCAN": {"on_each_member's_sign": {"agree": 2, "disagree": 0}, "on_each_pair's_order": {"agree": 1, "disagree": 0}, "mean_difference": 0.025, "mean_absolute_difference_as_percent_of_the_mean_size": 5.1, "mean_absolute_difference_in_changes_between_members_as_percent_of_their_mean_size": 3.0}, "PBEsol against r²SCAN": {"on_each_member's_sign": {"agree": 2, "disagree": 0}, "on_each_pair's_order": {"agree": 1, "disagree": 0}, "mean_difference": -0.09, "mean_absolute_difference_as_percent_of_the_mean_size": 18.2, "mean_absolute_difference_in_changes_between_members_as_percent_of_their_mean_size": 2.0}}}, {"quantity": "shift from the substrate's own line, of a surface atom that the species has changed, in eV", "methods_and_checks": ["Plane-wave PAW DFT in VASP 6.6.1, as the difference of total energies with and without a core hole, corrected on a surface for the hole's periodic images. Each functional takes the same structure, which r²SCAN+rVV10 in our DFT code relaxed, mostly from a learned potential's proposal. Each element's binding energies are tied to one measured line, so the functionals' agreement on their size shows little, and it's their changes between members that test them. The runs have a frozen core, and on our test molecules r²SCAN's 2p shifts of Al, Si, P and S were on average 6 to 7% larger than all-electron PySCF's, by up to 0.6 eV, and some metals' were off by as large a share or more. A small shift whose initial- and final-state parts nearly cancel can be off by a larger one. A member with unlike atoms of an element gives the sort that its note names. Unless the quantity names an element, that atom can be of another element from one member to the next, as the one that binds comes first. Outside metals each face has its own zero, its vacuum level, so a change of binding energy between faces includes that of their potentials, and spectra wouldn't show it as it stands. Members can differ in their site and coverage, and their own records have the known errors."], "members": [{"member": "bare α-Al₂O₃(1-102)", "note": "2p3/2 of surface Al bonded to 5 O, and to N of the species", "r²SCAN": -0.1, "HSE06": -0.06, "PBEsol": -0.09}, {"member": "hydroxylated α-Al₂O₃(1-102), with 4.1 terminal OH and 4.1 bridging OH per nm²", "note": "2p3/2 of surface Al bonded to 5 O, and to N of the species", "r²SCAN": 0.11, "HSE06": 0.14, "PBEsol": 0.11}], "agreement": {"margin": 0.1, "all methods": {"on_each_member's_sign": {"agree": 1, "disagree": 0, "too_close_to_tell": 1}, "on_each_pair's_order": {"agree": 1, "disagree": 0}}, "HSE06 against r²SCAN": {"on_each_member's_sign": {"agree": 1, "disagree": 0, "too_close_to_tell": 1}, "on_each_pair's_order": {"agree": 1, "disagree": 0}, "mean_difference": 0.035, "mean_absolute_difference_as_percent_of_the_mean_size": 33.3, "mean_absolute_difference_in_changes_between_members_as_percent_of_their_mean_size": 4.8}, "PBEsol against r²SCAN": {"on_each_member's_sign": {"agree": 1, "disagree": 0, "too_close_to_tell": 1}, "on_each_pair's_order": {"agree": 1, "disagree": 0}, "mean_difference": 0.005, "mean_absolute_difference_as_percent_of_the_mean_size": 4.8, "mean_absolute_difference_in_changes_between_members_as_percent_of_their_mean_size": 4.8}}}]}